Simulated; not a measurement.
{"fragment": "SiH3SiH2SiH2", "formula": "Si3H7", "covered_by": "W*, 23 in the cell, or 18.5 a nm²", "face": "tetragonal WSi₂(112)", "about": "Part of a network of reactions for the thermal atomic layer deposition of WSi2 on itself. The slab was cut from the crystal at rev-vdW-DF2's lattice (a = 3.226, c = 7.858 Å), and is 8.4 Å thick, with its lowest 57% of atoms held and Si outermost. In rev-vdW-DF2 it had the lowest surface energy of 19 endings of 9 low-index faces that aren't polar, each in its smallest cell, at chemical potentials midway between those of the film's equilibria with its two neighbouring solids. In rev-vdW-DF2's tests of this slab with Cl, CO and an adatom, a finer k-mesh than the energies' moved an energy of adsorption by up to 0.005 eV (0.3%), a wider cell (where the site was the same) by 0.04 eV (2.4%), and more held layers by 0.09 eV (5.5%), where the percentages are of those energies' mean size. Its outer atoms shift off their symmetric places, in patterns that lie within 0.02 eV a cell of one another. The film is taken to be this form of the crystal, though it may grow in another, or be amorphous.", "method": "Plane-wave PAW DFT in our DFT code. rev-vdW-DF2 made the structures and vibrations, from starts that learned potentials proposed, and r²SCAN+rVV10, optB88-vdW and RPBE are single points on those structures. optB88-vdW is close kin to rev-vdW-DF2, so their agreement shows little. RPBE has no dispersion, so it binds large fragments too weakly, to the slab and to each other. A star marks what is adsorbed. Energies are electronic, with no zero-point energy unless they say so. PET-MAD ran with D3 dispersion. The slab is W24Si60, with its lowest 48 atoms held, in a cell of 1.24 nm² by 27.5 Å, with a dipole correction. Its k-mesh is 2×2 shifted for structures and 3×3 for energies, which are extrapolated from a Gaussian smearing of 0.2 eV. Each energy had a search for lower electronic states. rev-vdW-DF2's also tested for a magnet, and the other methods have spin only where it found one. In a bond or a structure the slab's atoms are marked (s) and the layer's (l), and z is from the slab's highest atom under the layer alone. Atoms count as bonded within 1.22 times the sum of their covalent radii plus 0.1 Å, and hollows of different stacking aren't told apart. Wavenumbers are with the slab held still, so by the reduced mass the stretch of a bond to one of its atoms is too low, by up to about half where that atom is much the lighter. The layer is held still too, so the stretch of a heavy atom's bond to one of its light atoms can be several times too low. The layer serves as the surface. Its atoms stay near their places in the lowest arrangement found in which all touch the slab, and none of the slab's moves by over about 1.8 Å. Each energy is taken against that layer alone. Whatever the equation names is added to the whole layer. Whether such a layer would form, or last at a process's temperature, isn't tested here.", "the_layer_alone_in_rev-vdW-DF2": {"copies_by_their_bonds": {"W to 1 Si": 8, "W to 5 Si and 2 W": 5, "W to 2 Si": 4, "W to 3 Si and 1 W": 3, "W to 2 Si and 1 W": 2, "W to 5 Si and 1 W": 1}, "contacts_of_bonding_length_between_copies": {"W–W": 73}}, "known_errors": ["Against 9 binding energies of H, O and small molecules on Ru, Rh and Ir, derived from measurements, the mean absolute error was 0.33 eV (29% of the mean size) in rev-vdW-DF2, 0.49 (43%) in r²SCAN+rVV10, 0.33 (29%) in optB88-vdW and 0.29 (25%) in RPBE. In rev-vdW-DF2, all of them were too strong. RPBE's error is mostly that of NH₃ and two alkanes, which it binds too weakly or not at all. In rev-vdW-DF2, 7 differences between them of over 0.2 eV (0.61 on average) were 25% off, and 100% had the right sign. So rev-vdW-DF2 missed our pass mark (0.2 eV and 25%, with differences under 50% off and 85% right in sign). Trends between faces are barely tested. No measured case had a halogen, a precursor or a large ligand, or was on Mo or a compound.", "That check is of clean faces. Among spectators only two values were checked, water's binding among O on Ru and CO's barrier to burning among O on Rh (with 0.44 of a layer, against the measured 0.5), and the mean absolute error was 0.18 eV (20% of the mean size) in rev-vdW-DF2, 0.33 (37%) in r²SCAN+rVV10, 0.18 (21%) in optB88-vdW and 0.27 (30%) in RPBE. These are too few for a pass.", "A lower arrangement may exist. A fragment that is no step's reactant has seldom had such a start.", "Of 161 random states and tops on covered faces, a search twice as long from another seed found one lower by over 0.1 eV for 29 (18%), by 1.12 eV at most, and only a higher one for 25. It found one for 1 of the 2 that had none.", "In 14 random cases with no spin in the narrower cells, VASP's r²SCAN+rVV10 gave the saddles' heights over their two ends within 0.008 eV of this program's on average (1.0% of their mean size), and 0.04 eV at worst."], "search": "The learned potential PET-MAD relaxed 112 starts, and then 64 changes to the lowest. Another learned potential relaxed the lowest again, with more starts. DFT relaxed 2 of the proposed structures.", "reaction": "3 SiH4(g) → SiH3SiH2SiH2* + 2.5 H2(g)", "its_energy_eV": {"covered": {"rev-vdW-DF2": -5.87, "r²SCAN+rVV10": -6.62, "optB88-vdW": -5.51, "RPBE": -4.6, "range": "2.02 eV, 36% of their mean size (1.11 eV without RPBE)", "signs": "agree"}, "clean": {"rev-vdW-DF2": -1.07, "r²SCAN+rVV10": -1.11, "optB88-vdW": -1.1, "RPBE": -0.23}}, "rise_from_the_clean_face_eV": {"rev-vdW-DF2": -4.79, "r²SCAN+rVV10": -5.51, "optB88-vdW": -4.42, "RPBE": -4.37, "range": "1.14 eV, 24% of their mean size (1.09 eV without RPBE)", "signs": "agree"}, "in_rev-vdW-DF2": {"bonded": "Si to 3 W (×2); H to 1 W (×3); Si to 2 W", "bonded_on_the_clean_face": "Si to 1 Si", "bonds_to_the_slab_Å": {"Si1–W(l)": [2.48, 2.58, 2.63], "H2–W(l)": [1.9], "Si4–W(l)": [2.5, 2.5, 2.57], "H5–W(l)": [1.86], "Si7–W(l)": [2.54, 2.67], "H10–W(l)": [1.86]}, "own_bonds_Å": {"Si1–H2": 1.71, "Si1–H3": 1.5, "Si1–Si4": 2.73, "Si4–H5": 1.77, "Si4–H6": 1.5, "Si4–Si7": 2.89, "Si7–H8": 1.5, "Si7–H9": 1.5, "Si7–H10": 1.69}, "bader_charge_e": -1.04, "bader_charges_e": {"Si1": 0.81, "Si4": 0.8, "Si7": 1.54}, "work_function_eV": {"the_layer_alone": 4.53, "with_it": 4.71}, "wavenumbers_cm-1": "73 172 188 207 237 267 302 326 351 354 432 511 542 553 566 608 629 656 724 890 893 1076 1200 1423 1506 1534 2096 2100 2104 2125", "structure_Å": "Si1 0.00 0.00 3.88; H2 0.70 -1.47 4.41; H3 -0.08 0.61 5.25; Si4 2.60 0.82 3.98; H5 2.44 2.54 4.37; H6 2.49 0.42 5.42; Si7 5.32 -0.09 4.35; H8 4.82 -1.09 5.34; H9 5.74 1.11 5.14; H10 6.86 -0.80 4.24; W(l) 1.40 0.56 1.73; W(l) -1.58 -0.48 2.03; W(l) 0.82 -2.09 2.62; W(l) 4.15 0.20 2.11; W(l) 2.44 2.85 2.53; W(l) 6.92 -0.97 2.39"}, "doubts": ["Some of these results are doubtful; see the notes after them."], "notes_on_the_results": {"doubts": ["In rev-vdW-DF2 1 of 2 starts of SiH3SiH2SiH2* didn't stay as they were. The lowest of those became SiH2SiH2SiH* + 2 H*, 1.20 eV below the given state, which may be short-lived.", "The layer itself may not last. In rev-vdW-DF2 a structure of it in which a copy rose out of contact with the slab lay 0.14 eV lower, and was set aside."]}, "run_times": ["a search for a fragment's layers with the learned potential PET-MAD (112 atoms): 5,081 s on 16 vCPUs (AMD EPYC).", "anneals by molecular dynamics, and relaxations with a learned potential, and not DFT (107 atoms): 39 s on one shared H100.", "relaxations with a learned potential, and not DFT, 2 runs (107 to 117 atoms): 2 to 35 s each on one shared H100.", "rev-vdW-DF2 relaxation of a slab in our DFT code, 7 runs (107 to 117 atoms): 163 to 468 s each on 16 vCPUs (AMD EPYC, Intel Xeon).", "rev-vdW-DF2 single point on a slab in our DFT code, with a search for lower electronic states, 4 runs (107 to 117 atoms): 27 to 580 s each on 16 vCPUs (AMD EPYC, Intel Xeon).", "a search for a fragment's poses with the learned potential PET-MAD (117 atoms): 2,281 s on 16 vCPUs (Intel Xeon).", "r²SCAN+rVV10 single point on a slab in our DFT code, with a search for lower electronic states, 2 runs (107 to 117 atoms): 319 to 396 s each on 16 vCPUs (Intel Xeon).", "optB88-vdW single point on a slab in our DFT code, with a search for lower electronic states, 2 runs (107 to 117 atoms): 53 to 141 s each on 16 vCPUs (AMD EPYC, Intel Xeon).", "RPBE single point on a slab in our DFT code, with a search for lower electronic states, 2 runs (107 to 117 atoms): 47 to 50 s each on 16 vCPUs (AMD EPYC).", "rev-vdW-DF2 force constants of an adsorbate by finite differences in our DFT code, 2 runs (117 atoms): 456 to 851 s each on 16 vCPUs (AMD EPYC, Intel Xeon)."]}